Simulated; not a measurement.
{"formula": "RbGd2CuSe4", "space_group": "Cmcm", "property": "surface energy and band edges", "of": {"face": "(0 0 1)", "termination": "half a plane of RbCuSe, with Se at 1.98 Å beneath it as cut"}, "method": {"name": "r²SCAN+rVV10 on a slab, with HSE06 for the band edges that are marked so", "program": "dft", "known_error": "Magnets with a gap are untested, and on ten faces of other crystals ionisation energies were on average 0.8 eV too low in r²SCAN and 0.4 eV off in HSE06, and up to 1.7 and 1.1 too low."}, "notes": ["The slab was started in the crystal's magnetic order, and no other was tried at the face.", "The band edges are the crystal's own, and leave out the face's states in the gap.", "The moments are sizes, for each element's outermost atoms, however deep those lie. Each is within a sphere whose radius is about 0.4 of its atom's shortest bond, so a change in that bond at the face changes the value by that alone.", "The cut leaves half of one plane on each side, and a face that ends in a whole plane can have very different values.", "The cut breaks 10.2 Rb–Se (3.40 to 3.91 Å), 3.4 Cu–Se (2.45 Å) and 3.4 Gd–Se (2.84 Å) bonds per nm², for the two new faces together.", "The slab's atoms weren't shaken in DFT, so any distortion that orders the orbitals at the face may have been missed. In our tests with a U on six faces whose ions have a choice of orbitals, shaking lowered two surface energies, by 12 and 23%.", "The slab is bare and stoichiometric. A learned potential (PET-OMat, with Tb for Gd) chose its cut and starting positions, from which r²SCAN+rVV10 relaxed it, with its middle held. A reconstruction may have been missed.", "The remaining notes are on the crystal's structure and ground state.", "r²SCAN+rVV10 can choose the wrong magnetic order, or give one to a crystal that really has none."], "caution": "The crystal's structure or ground state is in some doubt; see the notes after the results.", "values": {"surface_energy_J_per_m2": 0.61, "ionisation_energy_eV": 4.54, "electron_affinity_eV": 3.45, "ionisation_energy_hse06_eV": 5.03, "electron_affinity_hse06_eV": 3.34, "gap_at_face_eV": 0.75, "filled_surface_states_above_valence_top_eV": 0.34, "tensile_surface_stress_averaged_over_directions_N_per_m": 0.2, "outer_atoms_move_out_from_slab_middle_A": {"Cu": -0.32, "Se": 0.11, "Rb": -0.24}, "moment_within_spheres_of_topmost_atoms_μB": {"Gd": 6.98}, "their_moment_within_spheres_in_the_crystal_μB": {"Gd": 6.98}}, "structure": {"cell": {"a": 4.139, "b": 14.245, "c": 14.341}, "sites": [["Rb", "4c", 0, 0.1089, 0.25], ["Gd", "8f", 0, 0.3655, 0.0627], ["Cu", "4c", 0, 0.8372, 0.25], ["Se", "4a", 0, 0, 0], ["Se", "4c", 0, 0.4293, 0.25], ["Se", "8f", 0, 0.2633, 0.6117]], "relaxed_in": "r²SCAN+rVV10", "starting_structure": "a measured one from the Crystallography Open Database", "slab": {"atoms": 64, "thickness_A": 28.7, "surface_cell": {"a": 4.14, "b": 14.25, "gamma": 90.0}}}, "ground_state": {"method": "r²SCAN+rVV10", "program": "dft", "energy_above_hull_meV_per_atom": 0, "magnetic_order": "antiferromagnetic"}, "notes_on_the_results": {"notes": ["Another cut of this face gives 0.58 J/m², as the mean of its two sides.", "The remaining notes are on the crystal's structure and ground state.", "At its size, the gap in r²SCAN+rVV10 is typically 20 to 40% too narrow, by our tests, and can be under half the real one."]}, "run_times": {"this_property": ["The learned potential PET-OMat, first guess at the structure, which DFT may not use (16 atoms): 9 s on 4 vCPUs (AMD EPYC).", "The learned potential PET-OMat, screening and relaxations of candidate slabs, 4 runs (at most 96 atoms): from 42 s (1 face) to 8.2 min (14 faces) on 16 vCPUs (AMD EPYC), summing to 12 min.", "r²SCAN+rVV10 single point, 18 runs (spin-polarised): from 19 s (16 atoms, 15 k-points, cell with vacuum) to 9.7 min (64 atoms, 42 k-points, cell with vacuum) on 16 vCPUs, summing to 42 min.", "r²SCAN+rVV10 single point, 3 runs (16 atoms, spin-polarised): from 39 s (9 k-points, cell with vacuum) to 1.7 min (30 k-points) on 4 vCPUs (Intel Xeon), summing to 3.7 min.", "r²SCAN+rVV10 relaxation in a fixed cell, 7 runs (spin-polarised, cell with vacuum): from 22 s (16 atoms, 16 k-points, 5 steps) to 7.9 min (64 atoms, 12 k-points, 7 steps) on 16 vCPUs, summing to 22 min.", "r²SCAN+rVV10 relaxation in a fixed cell (128 atoms, 4 k-points, spin-polarised, cell with vacuum, 6 steps): 14 min on 32 vCPUs (Intel Xeon).", "r²SCAN+rVV10 single point with band energies, 4 runs (spin-polarised, cell with vacuum): from 96 s (32 atoms, 15 k-points, bands at 32 k-points) to 18 min (128 atoms, 4 k-points, bands at 12 k-points) on 16 vCPUs (AMD EPYC), summing to 31 min.", "r²SCAN+rVV10 single point with band energies (16 atoms, 20 k-points, bands at 1 k-point, spin-polarised): 73 s on 4 vCPUs (Intel Xeon).", "HSE06 single point, 4 runs (spin-polarised): from 75 s (16 atoms, 9 k-points, cell with vacuum) to 13 min (32 atoms, 8 k-points, cell with vacuum) on 16 vCPUs, summing to 23 min.", "HSE06 single point, out of memory (80 atoms, 4 k-points, spin-polarised, cell with vacuum): 25 s on 16 vCPUs (AMD EPYC).", "Together these used 42 vCPU-hours.", "These runs were for 4 cuts of its faces together."]}}